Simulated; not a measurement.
{"formula": "Sr3MgPtO6", "space_group": "R-3c", "property": "phonon spectrum", "method": {"name": "harmonic phonons by finite displacements in r²SCAN", "program": "The DFT code for the forces and phonopy 4.13 for the interpolation, with our own scripts for the force constants and sums", "known_error": "In our tests of r²SCAN on insulators without moments, the highest optical frequency at Γ, without any longitudinal shift, was typically 1.3% from the measured one (91 crystals) and the entropy at 298 K 1.2% (62), with nine in ten within about 6 and 4%, but one soft polar mode was 30% too low."}, "notes": ["The force constants are from frozen waves at 4 distinct wavevectors, on a superlattice that is at least 13 Å across.", "The LO–TO splitting is from Born charges and ε∞ found by perturbation theory with r²SCAN.", "The optical frequencies at Γ are without the shift of the longitudinal modes.", "The sums over the modes are given whether or not the crystal survives to each temperature, and leave out anharmonicity and thermal expansion.", "An instability between the calculated wavevectors could be missed, as could a weak one to a uniform strain.", "The Debye temperature is that of a Debye spectrum with the same mean frequency, and can lie far from the usual one, which rests on the sound waves.", "The dispersion's lines are in the reciprocal axes of the conventional cell, and run from Γ up to the wave that doubles the primitive cell. A point with * is interpolated, which is least sure for the lowest branches, and can make a real mode imaginary. At ζ = 0 the longitudinal modes have their shift for that direction.", "Wavevectors q are in the reciprocal axes of the conventional cell.", "The values leave out spin–orbit coupling.", "The remaining notes are on the crystal's structure and ground state.", "In our tests on compounds of Rh, Ir, Pd, Pt or Au with oxygen or a halogen, the gap in r²SCAN was typically 30 to 50% narrower than HSE06's, which may itself be too wide."], "structure": {"cell": {"a": 9.637, "c": 11.114}, "sites": [["Sr", "18e", 0.3655, 0, 0.25], ["Mg", "6a", 0, 0, 0.25], ["Pt", "6b", 0, 0, 0], ["O", "36f", 0.0211, 0.1724, 0.3841]], "relaxed_in": "r²SCAN", "starting_structure": "a measured one from the Crystallography Open Database"}, "values": {"has_imaginary_modes": false, "highest_frequency_cm-1": 659, "optical_frequencies_at_gamma_cm-1": [118, 122, 122, 122, 122, 123, 124, 127, 127, 135, 147, 147, 160, 160, 162, 175, 175, 175, 185, 185, 190, 209, 213, 213, 219, 227, 227, 263, 263, 273, 297, 297, 300, 305, 312, 312, 338, 338, 338, 338, 352, 380, 380, 382, 382, 385, 389, 389, 390, 416, 462, 534, 537, 537, 574, 579, 579, 604, 604, 622, 622, 634, 641], "highest_longitudinal_frequency_at_gamma_cm-1": 659, "frequencies_at_zone_boundary_cm-1": {"q = (1/2, 0, 1/2)": [73, 73, 84, 84, 112, 112, 123, 123, 132, 132, 138, 138, 143, 143, 146, 146, 150, 150, 169, 169, 189, 189, 195, 195, 203, 203, 211, 211, 216, 216, 273, 273, 278, 278, 296, 296, 320, 320, 339, 339, 340, 340, 344, 344, 371, 371, 375, 375, 392, 392, 406, 406, 442, 442, 554, 554, 557, 557, 592, 592, 615, 615, 634, 634, 641, 641], "q = (0, 1/2, 1)": [82, 87, 94, 98, 101, 112, 118, 118, 122, 131, 138, 138, 140, 148, 149, 155, 163, 169, 170, 171, 173, 179, 179, 183, 192, 195, 207, 218, 221, 247, 258, 265, 285, 289, 291, 298, 307, 308, 323, 323, 348, 353, 355, 356, 358, 362, 380, 387, 396, 397, 403, 422, 422, 443, 539, 544, 561, 585, 593, 599, 614, 622, 623, 638, 640, 645], "q = (0, 0, 3/2)": [110, 110, 110, 110, 112, 112, 126, 126, 126, 126, 135, 135, 140, 140, 140, 140, 167, 167, 167, 167, 167, 167, 184, 184, 197, 197, 210, 210, 210, 210, 267, 267, 267, 267, 306, 306, 328, 328, 328, 328, 342, 342, 358, 358, 358, 358, 387, 387, 391, 391, 391, 391, 436, 436, 577, 577, 577, 577, 587, 587, 621, 621, 621, 621, 643, 643]}, "dispersion_cm-1": {"(ζ, 0, 0)": {"ζ = 0": [0, 0, 0, 118, 122, 122, 122, 122, 123, 124, 127, 127, 135, 147, 147, 160, 162, 175, 175, 175, 176, 185, 190, 209, 213, 213, 218, 219, 227, 227, 263, 265, 273, 297, 297, 300, 305, 312, 314, 338, 338, 338, 352, 355, 380, 382, 382, 382, 385, 389, 390, 412, 416, 462, 534, 537, 541, 574, 579, 604, 604, 622, 622, 634, 641, 659], "ζ = 3/4*": [79, 86, 93, 94, 108, 111, 121, 122, 128, 130, 134, 136, 143, 146, 151, 155, 159, 166, 167, 171, 176, 178, 183, 189, 191, 200, 204, 206, 225, 237, 260, 264, 285, 291, 295, 301, 302, 313, 313, 331, 335, 353, 358, 359, 365, 374, 379, 383, 393, 397, 404, 415, 420, 444, 546, 546, 558, 590, 594, 598, 612, 616, 625, 638, 639, 644], "ζ = 3/2": [82, 87, 94, 98, 101, 112, 118, 118, 122, 131, 138, 138, 140, 148, 149, 155, 163, 169, 170, 171, 173, 179, 179, 183, 192, 195, 207, 218, 221, 247, 258, 265, 285, 289, 291, 298, 307, 308, 323, 323, 348, 353, 355, 356, 358, 362, 380, 387, 396, 397, 403, 422, 422, 443, 539, 544, 561, 585, 593, 599, 614, 622, 623, 638, 640, 645]}, "(ζ, ζ, 0)": {"ζ = 0": [0, 0, 0, 118, 122, 122, 122, 122, 123, 124, 127, 127, 135, 147, 147, 160, 162, 175, 175, 175, 176, 185, 190, 209, 213, 213, 218, 219, 227, 227, 263, 265, 273, 297, 297, 300, 305, 312, 314, 338, 338, 338, 352, 355, 380, 382, 382, 382, 385, 389, 390, 412, 416, 462, 534, 537, 541, 574, 579, 604, 604, 622, 622, 634, 641, 659], "ζ = 1/3*": [62, 73, 93, 103, 112, 117, 118, 121, 122, 132, 132, 134, 139, 142, 147, 157, 158, 169, 170, 175, 176, 184, 186, 190, 192, 204, 207, 218, 222, 241, 260, 265, 284, 289, 293, 301, 304, 312, 322, 324, 345, 348, 353, 360, 363, 366, 375, 386, 392, 400, 400, 416, 421, 449, 540, 544, 555, 581, 593, 597, 607, 622, 623, 636, 642, 648], "ζ = 1/2": [82, 87, 94, 98, 101, 112, 118, 118, 122, 131, 138, 138, 140, 148, 149, 155, 163, 169, 170, 171, 173, 179, 179, 183, 192, 195, 207, 218, 221, 247, 258, 265, 285, 289, 291, 298, 307, 308, 323, 323, 348, 353, 355, 356, 358, 362, 380, 387, 396, 397, 403, 422, 422, 443, 539, 544, 561, 585, 593, 599, 614, 622, 623, 638, 640, 645]}, "(0, 0, ζ)": {"ζ = 0": [0, 0, 0, 118, 122, 122, 122, 122, 124, 127, 127, 127, 147, 147, 155, 160, 160, 162, 175, 175, 175, 185, 185, 190, 209, 213, 213, 219, 227, 227, 263, 263, 273, 297, 297, 300, 305, 312, 312, 338, 338, 338, 338, 369, 380, 380, 382, 382, 385, 389, 389, 416, 434, 462, 537, 537, 574, 579, 579, 604, 604, 622, 622, 634, 641, 648], "ζ = 3/4*": [64, 64, 104, 105, 105, 110, 119, 119, 127, 127, 128, 140, 145, 145, 150, 153, 159, 159, 173, 173, 182, 183, 185, 185, 189, 189, 207, 209, 228, 228, 268, 268, 282, 289, 289, 307, 307, 313, 320, 326, 326, 357, 361, 361, 372, 372, 382, 382, 386, 396, 396, 421, 435, 438, 547, 547, 559, 578, 578, 611, 611, 625, 628, 628, 639, 643], "ζ = 3/2": [110, 110, 110, 110, 112, 112, 126, 126, 126, 126, 135, 135, 140, 140, 140, 140, 167, 167, 167, 167, 167, 167, 184, 184, 197, 197, 210, 210, 210, 210, 267, 267, 267, 267, 306, 306, 328, 328, 328, 328, 342, 342, 358, 358, 358, 358, 387, 387, 391, 391, 391, 391, 436, 436, 577, 577, 577, 577, 587, 587, 621, 621, 621, 621, 643, 643]}}, "density_of_states": {"bin_width_cm-1": 40, "percent_of_modes": [0, 2, 8, 15, 12, 7, 4, 8, 10, 10, 4, 1, 0, 4, 5, 7, 3]}, "mean_frequency_cm-1": 305, "mean_frequency_by_element_cm-1": {"Sr": 149, "Mg": 299, "Pt": 201, "O": 401}, "debye_temperature_of_the_mean_frequency_K": 585, "widest_gap_cm-1": 72, "branch_groups": [{"branches": 30, "range_cm-1": [0, 247], "kinetic_energy_percent": {"Sr": 58, "O": 23, "Pt": 16}}, {"branches": 24, "range_cm-1": [258, 462], "kinetic_energy_percent": {"O": 74, "Mg": 21}}, {"branches": 12, "range_cm-1": [534, 659], "kinetic_energy_percent": {"O": 94}}], "zero_point_energy_meV_per_atom": 56.7, "vibrational_free_energy_meV_per_atom": {"50 K": 57, "100 K": 55, "200 K": 44, "298 K": 25, "600 K": -70, "1000 K": -254}, "vibrational_entropy_J_per_K_mol_atoms": {"50 K": 1.3, "100 K": 5.5, "200 K": 14.7, "298 K": 22.1, "600 K": 37.7, "1000 K": 50.0}, "isochoric_heat_capacity_J_per_K_mol_atoms": {"50 K": 3.3, "100 K": 9.4, "200 K": 16.9, "298 K": 20.4, "600 K": 23.6, "1000 K": 24.4}, "isochoric_specific_heat_at_298_K_J_per_g_K": 0.387, "mean_on_site_force_constant_N_per_m": {"Sr": 127, "Mg": 137, "Pt": 712, "O": 174}, "rms_displacement_along_one_axis_at_298_K_Å": {"Sr": 0.074, "Mg": 0.076, "Pt": 0.053, "O": 0.082}, "rms_displacement_along_one_axis_at_0_K_Å": {"Sr": 0.038, "Mg": 0.051, "Pt": 0.025, "O": 0.057}, "rms_displacement_by_axis_at_298_K_Å": {"Sr": {"c": 0.076, "perpendicular to c": 0.073}, "Mg": {"c": 0.069, "perpendicular to c": 0.08}, "Pt": {"c": 0.051, "perpendicular to c": 0.054}, "O": {"c": 0.08, "perpendicular to c": 0.083}}}, "ground_state": {"method": "r²SCAN", "program": "dft", "energy_above_hull_meV_per_atom": 0, "magnetic_order": "none"}, "notes_on_the_results": {"notes": ["The zone's boundary is listed only where a wave doubles the cell. The softest mode there has 48% of its kinetic energy on Sr, 32% on Pt and 16% on O, and moves the atoms mostly perpendicular to c."]}, "run_times": {"this_property": ["r²SCAN single point (22 atoms, 4×4×4 k-mesh): 19 s on 4 vCPUs (AMD EPYC).", "r²SCAN single point, 56 runs: from 10 s (22 atoms, 4×4×4 k-mesh) to 38 s (44 atoms, 32 k-points) on 16 vCPUs (AMD EPYC), summing to 26 min.", "r²SCAN DFPT permittivity and Born charges with their ground state (22 atoms, 32 k-points, further k-points of its own for the field's response): 15 s on 16 vCPUs (AMD EPYC).", "phonopy, phonon spectrum and thermal properties from given force constants (22 atoms): 4 s on 4 vCPUs (AMD EPYC).", "phonopy, phonon density of states from given force constants (22 atoms): 3 s on 4 vCPUs (AMD EPYC).", "phonopy, phonon dispersion from given force constants (22 atoms): 2 s on 4 vCPUs (AMD EPYC).", "Together these used 7.1 vCPU-hours."]}}